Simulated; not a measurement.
{"formula": "La", "space_group": "P6_3/mmc", "property": "dilute substitutional solute", "of": {"solute": "Nb"}, "method": {"name": "r²SCAN supercell, relaxed in a fixed cell and corrected for its strain", "program": "dft", "known_error": "In pure non-magnetic metals, plain r²SCAN missed 22 measured heats of solution by 0.13 eV on average and up to 0.5, 32 changes of volume by 0.6 Å³ and up to 3.8, with transition metals' the worst, and 18 bindings with a vacancy by 0.07 eV and up to 0.2, and all three heats at saturation were 0.3 to 0.7 eV too high."}, "notes": ["Those differ slightly, which adds to the error of any difference between the runs, and can by itself fail a check.", "One atom of Nb took the place of one of La in a supercell of 48 atoms that repeats every 12.0 Å, and the atoms were relaxed in the fixed cell. Each of two unlike sites was calculated.", "An element's sites are numbered in the order in which the structure lists them."], "structure": {"cell": {"a": 3.782, "c": 12.036}, "sites": [["La", "2a", 0, 0, 0], ["La", "2c", "1/3", "2/3", 0.25]], "relaxed_in": "r²SCAN", "starting_structure": "a measured one from the Crystallography Open Database"}, "values": {"heat_of_solution_from_its_element_eV": null, "heat_of_solution_at_saturation_eV": null, "change_of_volume_Å3_per_solute_atom": null, "strongest_binding_with_a_neighbouring_vacancy_eV": null}, "ground_state": {"method": "r²SCAN", "program": "dft", "energy_above_hull_meV_per_atom": 0, "magnetic_order": "none"}, "notes_on_the_results": {"notes": ["With the Nb on La2, a check fails. The crystal itself has a lower form, into which the defect lets it relax. With the atom put back, the supercell of 48 atoms relaxes to 5 meV per atom under the crystal, or 0.23 eV in all. There La has moved furthest, by 0.30 Å, and to within 0.1 Å the space group is P6_3/m. In a metal, so small a gain may come from the sampling of k-points. With a lone vacancy of La1, a check fails. One La lies 9.7 Å away, about as far as the supercell reaches, yet its bond to one La, which is 8.9 Å from the defect, goes from 3.78 to 3.51 Å. So the distortion may be that of the defect and its copies together, and a lone one's may differ. The crystal itself has a lower form, into which the defect lets it relax. With the atom put back, the supercell of 48 atoms relaxes to 5 meV per atom under the crystal, or 0.24 eV in all. There La has moved furthest, by 0.30 Å, and to within 0.1 Å the space group is P6_3/m. In a metal, so small a gain may come from the sampling of k-points. So the numbers below are only as calculated, and none counts as a value.", "Its heat of solution on La1 is 0.69 eV, counted from bcc Nb (space group Im-3m). The heat would be 0.70 eV on La2. None of the compounds of Nb that were calculated would form first, so the heat at saturation is the same. The higher the heat at saturation, the less dissolves.", "With the Nb on La1, relaxing moves the nearest atoms: 12 La by 0.09 to 0.21 Å inwards. The Nb ends 0.08 Å off the site, and as nearest neighbours has 12 La at 3.48 to 3.70 Å. By the cell's stress and the host's bulk modulus, each atom of Nb would swell the crystal by 3.7 Å³, or 10% of a mean atom's volume. The Nb has a moment of 1.11 μB. A real solute's may fluctuate or be screened, which this calculation can't show, and its size and heat depend on it. The cell has a net moment of 0.74 μB, along the solute's. The host's largest moments, up to 0.12 μB, are on 2 La at 3.8 Å from the solute's site.", "Its binding energy with a vacancy of La2 at 3.72 Å is −0.24 eV, so they repel. There the Nb, which is on La1, moves 0.17 Å away from the empty site. With other neighbours it is −0.26 eV for La1 at 3.78 Å. Each is counted from the solute and the vacancy in cells of their own, with every cell corrected for its strain. A lone vacancy takes 1.43 eV on La2 and 1.52 eV on La1. The binding of −0.24 eV is counted from cells with net moments of 1.7 μB for the pair, 0.0 for the lone vacancy and 0.7 for the lone Nb, which the real crystal may lack. In the cell that gives the binding of −0.24 eV, one La lies 6.5 Å away, about as far as the supercell reaches, yet its bond to one La, which is 6.5 Å from the defect, goes from 3.49 to 3.63 Å. So the distortion may be that of the defect and its copies together, and a lone one's may differ. No binding was calculated with the Nb on La2, where its heat is within 0.1 eV of the lowest.", "No site between the atoms was calculated. Each cell was relaxed again after the Nb, or a lone vacancy's neighbour, had been pushed 0.3 Å off its place, so that no symmetry could hold it. That lowered the cell's energy by 1.03 eV for the lone Nb on La1, 0.91 eV for the lone Nb on La2, 0.41 eV for the pair with a vacancy of La1 at 3.78 Å, 0.24 eV for the lone vacancy of La1 and 0.34 eV for the lone vacancy of La2, and the results above are for those forms. A lower form may still have been missed. Zero-point motion and the entropy of vibrations are left out."]}, "run_times": {"this_property": ["Choice of a supercell: 3 s on 16 vCPUs (Intel Xeon).", "r²SCAN single point, 3 runs (4 atoms, 1,500 k-points): 8 to 15 s each on 4 vCPUs (AMD EPYC), summing to 37 s.", "r²SCAN single point, 2 runs (47 atoms, 5×5×5 k-mesh): 2.0 to 3.0 min each on 16 vCPUs (AMD EPYC).", "r²SCAN relaxation in a fixed cell, 19 runs (12 k-points): from 27 s (48 atoms, 4 steps) to 23 min (48 atoms, spin-polarised, 6 steps) on 16 vCPUs (AMD EPYC), summing to 2.4 h.", "r²SCAN single point, 10 runs: from 92 s to 20 min (both of those: 48 atoms, 12 k-points, spin-polarised) on 16 vCPUs (AMD EPYC), summing to 1.7 h.", "r²SCAN single point, 5 runs (5×5×5 k-mesh, spin-polarised): from 21 min to 54 min (both of those: 47 atoms) on 32 vCPUs (AMD EPYC), summing to 3.1 h.", "r²SCAN single point, 8 runs (5×5×5 k-mesh): from 46 min (48 atoms) to 69 min (47 atoms) on 16 vCPUs (AMD EPYC), summing to 7.5 h.", "r²SCAN relaxation in a fixed cell, 8 runs (12 k-points): from 34 s (48 atoms, 3 steps) to 6.5 min (47 atoms, 12 steps) on 16 vCPUs (AMD EPYC), summing to 26 min.", "Together these used 291 vCPU-hours.", "Its runs, timed or not, include those on the perfect crystal, but not any shared ones behind its elements' energies and its competing phases."]}}